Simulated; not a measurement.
{"formula": "Ag2CdSiSe4", "space_group": "I-42m", "property": "phonon spectrum", "method": {"name": "harmonic phonons by finite displacements in r²SCAN+rVV10", "program": "The DFT code for the forces and phonopy 4.13 for the interpolation, with our own scripts for the force constants and sums", "known_error": "In our tests of r²SCAN on insulators without moments, the highest optical frequency at Γ, without any longitudinal shift, was typically 1.3% from the measured one (91 crystals) and the entropy at 298 K 1.2% (62), with nine in ten within about 6 and 4%, but one soft polar mode was 30% too low."}, "notes": ["The force constants are from frozen waves at 4 distinct wavevectors, on a superlattice that is at least 11 Å across.", "The LO–TO splitting is from Born charges and ε∞ found by perturbation theory with r²SCAN.", "The optical frequencies at Γ are without the shift of the longitudinal modes.", "The sums over the modes are given whether or not the crystal survives to each temperature, and leave out anharmonicity and thermal expansion.", "An instability between the calculated wavevectors could be missed, as could a weak one to a uniform strain.", "The Debye temperature is that of a Debye spectrum with the same mean frequency, and can lie far from the usual one, which rests on the sound waves.", "The dispersion's lines are in the reciprocal axes of the conventional cell, and run from Γ up to the wave that doubles the primitive cell. A point with * is interpolated, which is least sure for the lowest branches, and can make a real mode imaginary. At ζ = 0 the longitudinal modes have their shift for that direction.", "Wavevectors q are in the reciprocal axes of the conventional cell.", "The remaining notes are on the crystal's structure and ground state.", "Another structure of this formula, one from our own calculations in space group I-4, lies 12 meV per atom below the crystal.", "r²SCAN+rVV10 puts Cu's and Ag's filled d levels too high, so such a compound's gap is typically 0.6 to 1.1 eV too narrow, and can close."], "caution": "Some of these results are doubtful; see the notes after them.", "structure": {"cell": {"a": 5.805, "c": 12.01}, "sites": [["Ag", "4d", 0, 0.5, 0.25], ["Cd", "2a", 0, 0, 0], ["Si", "2b", 0, 0, 0.5], ["Se", "8i", 0.2217, 0.2217, 0.3846]], "relaxed_in": "r²SCAN+rVV10", "starting_structure": "a calculated one, made by putting other elements into a structure from the Materials Project or the Crystallography Open Database and relaxing it with the learned potential PET-OMat"}, "values": {"has_imaginary_modes": null, "highest_frequency_cm-1": 427, "optical_frequencies_at_gamma_cm-1": [22, 22, 37, 60, 60, 69, 128, 128, 130, 150, 167, 167, 171, 174, 174, 189, 190, 220, 381, 381, 412], "highest_longitudinal_frequency_at_gamma_cm-1": 427, "frequencies_at_zone_boundary_cm-1": {"q = (0, 0, 1)": [1, 22, 22, 31, 31, 57, 59, 59, 91, 110, 136, 136, 164, 164, 170, 171, 171, 175, 176, 187, 220, 388, 388, 426], "q = (1/2, 0, 1/2)": [17, 24, 30, 36, 46, 57, 68, 74, 97, 119, 124, 129, 150, 153, 163, 166, 178, 180, 186, 194, 222, 392, 395, 406], "q = (1/2, 1/2, 0)": [18, 30, 32, 36, 37, 48, 49, 61, 97, 128, 129, 142, 146, 159, 161, 164, 177, 181, 183, 189, 223, 390, 403, 421]}, "dispersion_cm-1": {"(ζ, 0, 0)": {"ζ = 0": [0, 0, 0, 22, 23, 37, 60, 60, 69, 128, 130, 140, 150, 167, 168, 171, 174, 179, 189, 190, 220, 381, 400, 412], "ζ = 1/4*": [17, 22, 31, 32, 35, 48, 61, 63, 71, 126, 131, 136, 150, 155, 161, 173, 176, 184, 187, 192, 221, 386, 400, 407], "ζ = 1/2*": [16, 24, 33, 37, 43, 59, 66, 76, 93, 121, 125, 130, 152, 154, 155, 173, 177, 179, 187, 193, 222, 391, 398, 403], "ζ = 3/4*": [9, 23, 29, 37, 40, 60, 61, 67, 92, 115, 133, 134, 158, 159, 163, 167, 174, 179, 181, 190, 221, 390, 393, 415], "ζ = 1": [1, 22, 22, 31, 31, 57, 59, 59, 91, 110, 136, 136, 164, 164, 170, 171, 171, 175, 176, 187, 220, 388, 388, 426]}, "(ζ, ζ, 0)": {"ζ = 0": [0, 0, 0, 22, 23, 37, 60, 60, 69, 128, 130, 140, 150, 167, 168, 171, 174, 179, 189, 190, 220, 381, 400, 412], "ζ = 1/8*": [15, 20, 25, 27, 36, 38, 58, 63, 70, 129, 130, 136, 150, 158, 166, 173, 176, 178, 189, 194, 221, 384, 399, 410], "ζ = 1/4*": [21, 31, 32, 33, 40, 49, 53, 72, 80, 123, 129, 134, 149, 153, 164, 170, 175, 183, 185, 196, 221, 392, 396, 409], "ζ = 3/8*": [22, 30, 33, 35, 44, 50, 50, 64, 93, 124, 129, 139, 147, 156, 161, 166, 177, 182, 185, 191, 222, 392, 400, 416], "ζ = 1/2": [18, 30, 32, 36, 37, 48, 49, 61, 97, 128, 129, 142, 146, 159, 161, 164, 177, 181, 183, 189, 223, 390, 403, 421]}, "(0, 0, ζ)": {"ζ = 0": [0, 0, 0, 22, 22, 37, 60, 60, 69, 128, 128, 138, 150, 167, 167, 171, 174, 174, 190, 191, 220, 381, 381, 427], "ζ = 1/4*": [10, 10, 24, 24, 25, 34, 59, 59, 69, 129, 129, 135, 152, 167, 167, 172, 173, 173, 189, 190, 220, 382, 382, 426], "ζ = 1/2*": [17, 17, 26, 27, 27, 46, 59, 59, 71, 129, 132, 132, 158, 166, 166, 172, 172, 173, 186, 189, 220, 385, 385, 426], "ζ = 3/4*": [14, 21, 21, 30, 30, 56, 59, 59, 81, 118, 135, 135, 164, 164, 165, 171, 171, 175, 181, 187, 220, 387, 387, 426], "ζ = 1": [1, 22, 22, 31, 31, 57, 59, 59, 91, 110, 136, 136, 164, 164, 170, 171, 171, 175, 176, 187, 220, 388, 388, 426]}}, "density_of_states": {"bin_width_cm-1": 25, "percent_of_modes": [7, 14, 12, 4, 3, 11, 16, 16, 4, 0, 0, 0, 0, 0, 0, 8, 4, 0]}, "mean_frequency_cm-1": 150, "mean_frequency_by_element_cm-1": {"Ag": 74, "Cd": 92, "Si": 351, "Se": 151}, "debye_temperature_of_the_mean_frequency_K": 287, "widest_gap_cm-1": 158, "branch_groups": [{"branches": 9, "range_cm-1": [0, 98], "kinetic_energy_percent": {"Ag": 48, "Se": 28, "Cd": 22}}, {"branches": 11, "range_cm-1": [110, 196], "kinetic_energy_percent": {"Se": 73, "Ag": 15}}, {"branches": 1, "range_cm-1": [220, 223], "kinetic_energy_percent": {"Se": 97}}, {"branches": 3, "range_cm-1": [381, 427], "kinetic_energy_percent": {"Si": 84, "Se": 16}}], "zero_point_energy_meV_per_atom": 27.8, "vibrational_free_energy_meV_per_atom": {"50 K": 26, "100 K": 18, "200 K": -9, "298 K": -47, "600 K": -208, "1000 K": -480}, "vibrational_entropy_J_per_K_mol_atoms": {"50 K": 9.4, "100 K": 19.1, "200 K": 32.8, "298 K": 41.9, "600 K": 58.8, "1000 K": 71.4}, "isochoric_heat_capacity_J_per_K_mol_atoms": {"50 K": 10.6, "100 K": 17.3, "200 K": 22.0, "298 K": 23.4, "600 K": 24.5, "1000 K": 24.8}, "isochoric_specific_heat_at_298_K_J_per_g_K": 0.279, "mean_on_site_force_constant_N_per_m": {"Ag": 53, "Cd": 78, "Si": 224, "Se": 134}, "rms_displacement_along_one_axis_at_298_K_Å": null, "rms_displacement_along_one_axis_at_0_K_Å": null, "rms_displacement_by_axis_at_298_K_Å": null}, "ground_state": {"method": "r²SCAN+rVV10", "program": "dft", "energy_above_hull_meV_per_atom": 30, "magnetic_order": "none"}, "notes_on_the_results": {"notes": ["The mode of 1 cm⁻¹ at the zone-boundary point q = (0, 0, 1) is within the calculation's noise of zero, and so might be imaginary.", "The zone's boundary is listed only where a wave doubles the cell. The softest mode there has 69% of its kinetic energy on Ag and 31% on Se. Ag moves furthest.", "A mode at Γ or on the zone's boundary is too soft, beside the calculation's noise, to be sure of its frequency or that it's real, so the displacements are unsettled and may be far off, and the sums at 50 to 200 K are less sure than the rest."]}, "run_times": {"this_property": ["r²SCAN+rVV10 single point (8 atoms, 256 k-points): 29 s on 4 vCPUs (AMD EPYC).", "r²SCAN+rVV10 single point, 34 runs: from 16 s (8 atoms, 256 k-points) to 65 s (16 atoms, 128 k-points) on 16 vCPUs (AMD EPYC), summing to 21 min.", "r²SCAN DFPT permittivity and Born charges with their ground state (8 atoms, 147 k-points, 8×8×8 k-mesh for the density and further k-points of its own for the field's response): 89 s on 16 vCPUs (AMD EPYC).", "phonopy, phonon spectrum and thermal properties from given force constants (8 atoms): 3 s on 4 vCPUs (AMD EPYC).", "phonopy, phonon density of states from given force constants (8 atoms): 2 s on 4 vCPUs (AMD EPYC).", "phonopy, phonon dispersion from given force constants (8 atoms): 2 s on 4 vCPUs (AMD EPYC).", "Together these used 6.2 vCPU-hours."]}}